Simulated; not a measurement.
{"formula": "CoO", "space_group": "R-3m", "property": "the elastic constants, and the bulk, shear and Young's moduli", "method": {"name": "small strains, starting from the crystal as relaxed in vdW-DF3-opt2", "program": "VASP 6.6.1", "run_in": "vdW-DF3-opt2", "as_run": ["VASP strained the relaxed crystal, in vdW-DF3-opt2."], "by_quantity": ["bulk modulus: vdW-DF3-opt2, Hill's mean"], "in_general": "The cell is strained slightly along each independent direction, its atoms are relaxed, and the elastic constants are read from the stresses, in the ground state's own method and magnetic order. The moduli are Hill's means for a dense polycrystal at 0 K. They say how a perfect crystal gives at first, and nothing of when it yields or breaks. Our DFT code, VASP or ABINIT gives the forces and stresses, and our own scripts fit the constants to them. Outside our DFT code they also relax the atoms, and they correct VASP's stress for its cutoff.", "caveats": ["The ground state's runs didn't search the filling of the open d or f shell, so a state of lower energy, perhaps with a gap, may have been missed."]}, "notes": ["VASP strained the relaxed crystal, in vdW-DF3-opt2."], "structure": {"cell": {"a": 2.788, "c": 7.996}, "sites": [["Co", "3a", 0, 0, 0], ["O", "3b", 0, 0, 0.5]], "relaxed_in": "vdW-DF3-opt2", "starting_structure": "a measured one from the Crystallography Open Database"}, "values": {"bulk_modulus_in_GPa": 206, "shear_modulus_in_GPa": 83, "Young's_modulus_in_GPa": 219}, "notes_on_the_results": {"notes": ["Elastic constants in GPa (atoms relaxed under strains of about 2%, x along a and y in the plane of a and b): C₁₁ = 275, C₁₂ = 118, C₁₃ = 188, C₃₃ = 404, C₄₄ = 102, C₁₄ = −27.3.", "A polycrystal, by Hill's mean: bulk modulus 206 GPa, shear modulus 82.6 GPa, Young's modulus 219 GPa, Poisson's ratio 0.32."]}, "run_times": {"this_calculation": ["The learned potential PET-OMat, finite-difference Hessian to precondition DFT's relaxation, 5 runs (4 atoms): 1 s each on 4 vCPUs, summing to 5 s.", "VASP, vdW-DF3-opt2 relaxation in a fixed cell for the elastic constants, 5 runs (4 atoms, 26×26×26 k-mesh, spin-polarised, 1 step): 13 min to 1.7 h each on 16 vCPUs (AMD EPYC), summing to 6.2 h.", "Together these used 99 vCPU-hours."]}}